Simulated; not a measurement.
{"formula": "InSiTe3", "space_group": "P-31m", "property": "point defect", "of": {"defect": "Sb on Te's site"}, "method": {"name": "HSE06 supercell at one k-point, with the atoms held where r²SCAN+rVV10 left them after a search in PBEsol, and corrected for its size", "program": "VASP 6.6.1, with our DFT code for the band gap and the permittivities, and pydefect 0.10.1 for the correction", "known_error": "Only two deep acceptors' levels were checked, which were 0.06 and 0.13 eV deeper than measured."}, "notes": ["Charges from +1 to −1 were calculated, in a supercell of 50 atoms whose images lie 10.1 Å apart. There, at one mean-value k-point, away from Γ, VASP relaxed eight defect structures with PBEsol, and then, with r²SCAN+rVV10, the best at each charge that the defect held. A relaxation stops, often at its first step in the second functional, once it is predicted to gain under 4 meV more in the first or 8 meV in the second, and that gain is counted. One that runs out of steps may have up to 50 meV left. The size correction (after Kumagai and Oba) uses a static permittivity of 9 to 21 by axis.", "Only the nearest neighbours are listed, so longer bonds may be left out.", "The remaining notes are on the crystal's structure and ground state.", "Without spin–orbit coupling, a narrow gap in r²SCAN+rVV10 of a compound of Sb, Te, Hg or Tl can be too wide as well as too narrow.", "With spin–orbit coupling a gap in r²SCAN+rVV10 is usually too narrow, so it needn't be nearer the real one than the gap without."], "values": {"host_band_gap_eV": 0.95, "stable_charges": [1, -1], "further_charges_may_be_stable": true, "transition_levels": [{"charges": "+1/-1", "above_valence_band_eV": 0.32, "below_conduction_band_eV": 0.64}]}, "structure": {"cell": {"a": 7.076, "c": 7.212}, "sites": [["In", "2c", "1/3", "2/3", 0], ["Si", "2e", 0, 0, 0.1602], ["Te", "6k", 0.3389, 0, 0.2627]], "relaxed_in": "r²SCAN+rVV10", "starting_structure": "a calculated one from the Materials Project"}, "ground_state": {"method": "r²SCAN+rVV10", "program": "our DFT code", "energy_above_hull_meV_per_atom": 0, "magnetic_order": "none"}, "notes_on_the_results": {"notes": ["VASP then ran HSE06 on three of the defect's structures and on the perfect cell, with the atoms held. Those are the states that were stable in r²SCAN or might become so, and the hybrid hasn't tested any other charge. The valence-band top is the perfect cell's highest level, moved by r²SCAN's step from its k-point to the true top, and the gap of 1.0 eV is HSE06's by our DFT code. These values leave out spin–orbit coupling, which narrows the ground state's gap by 0.10 eV.", "As the Fermi level rises through the gap, the defect's charge goes from +1 to −1. (+1/−1) lies 0.32 eV above the valence-band top and 0.64 eV below the conduction-band bottom. It takes more than one electron at once, but there the charge 0 lies 0.07 eV higher, so near that a negative U isn't shown.", "Counting from the valence-band top, the study from r²SCAN+rVV10's energies, in the same gap, has (+1/0) at 0.20 eV; (0/−1) at 0.31 eV.", "At a charge of −1, it has 1 Si at 2.55 Å and 2 In at 2.90 Å, where Te had 1 Si at 2.51 Å and 2 In at 3.01 Å. At a charge of +1, it has 1 Si at 2.76 Å, 1 In at 2.81 Å and 1 Te at 2.97 Å, where Te had 1 Si at 2.51 Å and 2 In at 3.01 Å, and lies 1.2 Å off the site, and one In atom has moved 0.8 Å off its site."]}, "run_times": {"this_property": ["Our DFT code, r²SCAN single point, 2 runs (10 atoms): 5 s (4×4×4 k-mesh) and 7 s (150 k-points) on 4 vCPUs (AMD EPYC).", "Our DFT code, r²SCAN single point with band energies (10 atoms, 81 k-points, bands at 66 k-points): 5 s on 16 vCPUs (AMD EPYC).", "Our DFT code, r²SCAN single point with band energies, 4 runs (10 atoms): from 6 s (4×4×4 k-mesh, bands at 4 k-points) to 8 s (81 k-points, bands at 33 k-points) on 4 vCPUs (AMD EPYC), summing to 29 s.", "Our DFT code, HSE06 single point with band energies (10 atoms, 4×4×4 k-mesh, bands at 3 k-points): 86 s on 16 vCPUs (AMD EPYC).", "Our DFT code, r²SCAN DFPT Γ-point phonons, permittivity and Born charges with their ground state (10 atoms, 81 k-points, 192-point k-mesh for the density and further k-points of its own for the field's response): 76 s on 16 vCPUs (AMD EPYC).", "pydefect, finite-size charge corrections, 9 runs: 2 to 3 s each on 4 vCPUs (AMD EPYC), summing to 25 s.", "Its runs, timed or not, include those on the perfect crystal, and the semilocal search for the defect's structures."]}}